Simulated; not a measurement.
{"formula": "La7Ga3", "space_group": "P6_3mc", "property": "electric field gradients and quadrupole couplings", "method": {"name": "r²SCAN", "program": "dft", "known_error": "In our tests on 74 crystals, none a known magnet or with a U, 83 quadrupole couplings lay typically 10% from the measured ones, but small ones can be far off, and in four salts with nearly degenerate d orbitals Fe's Mössbauer splittings were mostly 1.6 to 3 times too large."}, "notes": ["The gradients are for atoms at rest. Vzz is the tensor's principal value of largest size. A coupling is the size of eQVzz/h, for the isotope's tabulated quadrupole moment Q (Stone, IAEA, INDC(NDS)-0833, 2021). A site's number counts its element's sites in the structure's order.", "The gradients are those of the magnetic state, whose order, uneven filling of the orbitals or slight distortion can give a site a gradient or an asymmetry that the structure's symmetry forbids. Where it makes a site's atoms differ, the largest is given. An NQR line leaves out the hyperfine field of that order, which would split it."], "caution": "Some of these results are doubtful; see the notes after them.", "structure": {"cell": {"a": 10.763, "c": 6.546}, "sites": [["La", "2b", "1/3", "2/3", 0], ["La", "6c", 0.1258, 0.8742, 0.209], ["La", "6c", 0.4611, 0.5389, 0.4554], ["Ga", "6c", 0.189, 0.811, 0.7503]], "relaxed_in": "r²SCAN", "starting_structure": "a calculated one from the Alexandria database"}, "values": {"sites": {"La1": {"Vzz_1e21_V_per_m2": -0.61, "asymmetry": 0.0, "isotope": "139La", "quadrupole_coupling_size_MHz": 3.06, "highest_NQR_line_MHz": 0.655}, "La2": {"Vzz_1e21_V_per_m2": 13.3, "asymmetry": 0.5, "isotope": "139La", "quadrupole_coupling_size_MHz": 66.0, "highest_NQR_line_MHz": 13.8}, "La3": {"Vzz_1e21_V_per_m2": 13.4, "asymmetry": 0.0, "isotope": "139La", "quadrupole_coupling_size_MHz": 66.5, "highest_NQR_line_MHz": 14.3}, "Ga": {"Vzz_1e21_V_per_m2": -2.47, "asymmetry": 0.59, "Vzz_axis": "at 52° to its shortest bond (to La)", "isotope": "69Ga", "quadrupole_coupling_size_MHz": 10.2, "highest_NQR_line_MHz": 5.39}}}, "ground_state": {"method": "r²SCAN", "program": "dft", "energy_above_hull_meV_per_atom": 31, "magnetic_order": "antiferromagnetic"}, "notes_on_the_results": {"notes": ["By Löwdin's projections, Ga's p orbital along the axis of Vzz holds 0.85 electrons, and the two across it 0.82 each on average. These counts move charge from anions to cations, so they compare only between sites with like neighbours, and to about 0.03 electron. In our tests an imbalance of under 0.2 electron followed the gradient poorly.", "At La1, La2 and La3, a coarser mesh of k-points may change the gradient by up to a quarter, or by 0.04 × 10²¹ V/m² where it is small.", "The remaining notes are on the crystal's structure and ground state.", "Only some starts reach its moments, and DFT often gives such a metal moments that the real one lacks, so this one's may not be real."]}, "run_times": {"this_property": ["r²SCAN single point with electric field gradients (20 atoms, 360 k-points, spin-polarised): 19 min on 32 vCPUs (Intel Xeon).", "r²SCAN single point with electric field gradients, 2 runs (20 atoms, 200 k-points, spin-polarised): 18 to 38 min each on 16 vCPUs (Intel Xeon).", "r²SCAN single point (20 atoms, 200 k-points, spin-polarised): 22 min on 16 vCPUs (Intel Xeon).", "Together these used 31 vCPU-hours."]}}